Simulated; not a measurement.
{"material": "amorphous Hf₀.₇Al₀.₃O₁.₃₅N₀.₃₄ on GaN", "family": "amorphous insulators on GaN and silicon carbide", "design": {"channel": "GaN", "host": "Hf", "guest": "Al", "share": 0.3, "nitrogen": 0.2}, "what": "one periodic stack of amorphous Hf₀.₇Al₀.₃O₁.₃₅N₀.₃₄ and GaN(0001), with two interfaces", "formula": "Al13Ga120Hf30H18N137O63", "method": "Quenched from the melt with the learned potential PET-MAD, and partly relaxed in r²SCAN with the channel's inner planes held. The barriers use this stack's line-up, HSE06 edges for the channel, and dielectric-dependent PBE0 edges for the vibrating glass. The channel is two mirrored halves, whose backs are capped with hydrogen and face each other across a gap.", "check_against_measurements": {"summary": "Barriers for holes were compared with 18 photoemission values from three groups, mostly of simple oxides on GaN. A change of insulator within one group's values was 0.63 eV off, against 1.03 eV for predicting no change, but among the metal oxides alone it was hardly better than predicting no change. Barriers for electrons failed the same check (1.6 eV off, no better than no change), and oxynitrides, the interface's own dipole and the other properties are unchecked.", "properties": {"barrier for holes": {"bar": "missed, with an error in a change of 0.63 eV, where 0.5 was allowed and predicting no change gives 1.03", "least_change_taken_as_resolved": "0.65 eV"}}, "failed": {"barrier for electrons": "an error in a change of 1.63 eV, against a bar of 0.50 and 1.60 for predicting no change"}}, "known_limit": "Against 12 measured cases on GaN and SiC, ten of this method's conduction edges were within about 0.8 eV, as often high as low. MgO's was about 3 eV too low, and that of an oxide of Al and Ti 1.5 eV too high. So a change in the barrier for electrons between insulators was no better than predicting none.", "caveats": ["By our own rule, a cell is partly crystallised if its cations' strongest Bragg peak is over half a perfect crystal's. Glassy ones have 0.15 to 0.4 of it, and some lie between.", "The hybrid's gaps of these glasses can miss those of real films by about 2 eV either way. Silica's is 9.9 eV against a measured 8.9 (Afanas'ev and Stesmans, 2000), and MgO's barriers on GaN are 2.3 eV for holes and 0.1 for electrons, against a measured 1.2 and 2.8 (Supardan and colleagues, 2019)."], "against_photoemission": "This very pair wasn't compared. In the check's HfO₂ on GaN, the barrier for holes is 0.31 eV above the median of 2 series of measurements (whose values span 1.3 eV). Nitrogen moves the valence edge, and this design may miss by another amount.", "quench_ps": 13.8, "partly_crystallised": false, "strongest_bragg_peak_of_the_cations": 0.241, "barriers_ev": {"electrons": 1.546, "holes": 0.202}, "r2scan_gap_at_one_k_point_ev": 2.186, "largest_force_left_ev_angstrom": 0.041, "structure_from_learned_potential": {"lattice_angstrom": [[9.567, 5.524, 0.0], [-9.567, 5.524, 0.0], [0.0, 0.0, 45.934]], "sites_fractional": [["Ga", 0.9981, 0.4881, 0.6068], ["Ga", 0.1588, 0.8207, 0.6125], ["Ga", 0.0014, 0.9965, 0.6104], ["Ga", 0.1682, 0.3274, 0.6127], ["Ga", 0.3328, 0.6607, 0.606], ["Ga", 0.3313, 0.1583, 0.6126], ["Ga", 0.499, 0.4908, 0.6118], ["Ga", 0.6691, 0.8284, 0.6123], ["Ga", 0.4979, 0.9949, 0.6085], ["Ga", 0.6666, 0.3314, 0.6115], ["Ga", 0.8322, 0.6563, 0.6082], ["Ga", 0.8371, 0.1617, 0.6105], ["N", 0.1637, 0.6596, 0.5954], ["N", 0.3264, 0.9896, 0.5972], ["N", 0.1673, 0.1605, 0.5971], ["N", 0.334, 0.4922, 0.5966], ["N", 0.5051, 0.8313, 0.5961], ["N", 0.4994, 0.3263, 0.5971], ["N", 0.6653, 0.6598, 0.5972], ["N", 0.8326, 0.9936, 0.5971], ["N", 0.6685, 0.1647, 0.5982], ["N", 0.8302, 0.4915, 0.5952], ["N", 0.9977, 0.8275, 0.5971], ["N", 0.0031, 0.3242, 0.5957], ["Ga", 0.1662, 0.6668, 0.5534], ["Ga", 0.3315, 0.9989, 0.5547], ["Ga", 0.1672, 0.1663, 0.5547], ["Ga", 0.3332, 0.4974, 0.5542], ["Ga", 0.5018, 0.8338, 0.5537], ["Ga", 0.4998, 0.3324, 0.5547], ["Ga", 0.6657, 0.6657, 0.5545], ["Ga", 0.833, 0.9988, 0.5544], ["Ga", 0.6676, 0.1674, 0.5546], ["Ga", 0.8322, 0.4986, 0.5532], ["Ga", 0.0005, 0.8332, 0.5543], ["Ga", 0.0011, 0.3315, 0.5538], ["N", 0.0, 0.5, 0.5403], ["N", 0.1667, 0.8333, 0.5403], ["N", 0.0, 0.0, 0.5403], ["N", 0.1667, 0.3333, 0.5403], ["N", 0.3333, 0.6667, 0.5403], ["N", 0.3333, 0.1667, 0.5403], ["N", 0.5, 0.5, 0.5403], ["N", 0.6667, 0.8333, 0.5403], ["N", 0.5, 0.0, 0.5403], ["N", 0.6667, 0.3333, 0.5403], ["N", 0.8333, 0.6667, 0.5403], ["N", 0.8333, 0.1667, 0.5403], ["Ga", 0.0, 0.5, 0.4977], ["Ga", 0.1667, 0.8333, 0.4977], ["Ga", 0.0, 0.0, 0.4977], ["Ga", 0.1667, 0.3333, 0.4977], ["Ga", 0.3333, 0.6667, 0.4977], ["Ga", 0.3333, 0.1667, 0.4977], ["Ga", 0.5, 0.5, 0.4977], ["Ga", 0.6667, 0.8333, 0.4977], ["Ga", 0.5, 0.0, 0.4977], ["Ga", 0.6667, 0.3333, 0.4977], ["Ga", 0.8333, 0.6667, 0.4977], ["Ga", 0.8333, 0.1667, 0.4977], ["N", 0.1667, 0.6667, 0.4838], ["N", 0.3333, 1.0, 0.4838], ["N", 0.1667, 0.1667, 0.4838], ["N", 0.3333, 0.5, 0.4838], ["N", 0.5, 0.8333, 0.4838], ["N", 0.5, 0.3333, 0.4838], ["N", 0.6667, 0.6667, 0.4838], ["N", 0.8333, 1.0, 0.4838], ["N", 0.6667, 0.1667, 0.4838], ["N", 0.8333, 0.5, 0.4838], ["N", 0.0, 0.8333, 0.4838], ["N", 1.0, 0.3333, 0.4838], ["Ga", 0.1667, 0.6667, 0.4412], ["Ga", 0.3333, 1.0, 0.4412], ["Ga", 0.1667, 0.1667, 0.4412], ["Ga", 0.3333, 0.5, 0.4412], ["Ga", 0.5, 0.8333, 0.4412], ["Ga", 0.5, 0.3333, 0.4412], ["Ga", 0.6667, 0.6667, 0.4412], ["Ga", 0.8333, 1.0, 0.4412], ["Ga", 0.6667, 0.1667, 0.4412], ["Ga", 0.8333, 0.5, 0.4412], ["Ga", 0.0, 0.8333, 0.4412], ["Ga", 1.0, 0.3333, 0.4412], ["N", 0.0, 0.5, 0.4273], ["N", 0.1667, 0.8333, 0.4273], ["N", 0.0, 0.0, 0.4273], ["N", 0.1667, 0.3333, 0.4273], ["N", 0.3333, 0.6667, 0.4273], ["N", 0.3333, 0.1667, 0.4273], ["N", 0.5, 0.5, 0.4273], ["N", 0.6667, 0.8333, 0.4273], ["N", 0.5, 0.0, 0.4273], ["N", 0.6667, 0.3333, 0.4273], ["N", 0.8333, 0.6667, 0.4273], ["N", 0.8333, 0.1667, 0.4273], ["Ga", 0.0, 0.5, 0.3847], ["Ga", 0.1667, 0.8333, 0.3847], ["Ga", 0.0, 0.0, 0.3847], ["Ga", 0.1667, 0.3333, 0.3847], ["Ga", 0.3333, 0.6667, 0.3847], ["Ga", 0.3333, 0.1667, 0.3847], ["Ga", 0.5, 0.5, 0.3847], ["Ga", 0.6667, 0.8333, 0.3847], ["Ga", 0.5, 0.0, 0.3847], ["Ga", 0.6667, 0.3333, 0.3847], ["Ga", 0.8333, 0.6667, 0.3847], ["Ga", 0.8333, 0.1667, 0.3847], ["N", 0.1667, 0.6667, 0.3707], ["N", 0.3333, 1.0, 0.3707], ["N", 0.1667, 0.1667, 0.3707], ["N", 0.3333, 0.5, 0.3707], ["N", 0.5, 0.8333, 0.3707], ["N", 0.5, 0.3333, 0.3707], ["N", 0.6667, 0.6667, 0.3707], ["N", 0.8333, 1.0, 0.3707], ["N", 0.6667, 0.1667, 0.3707], ["N", 0.8333, 0.5, 0.3707], ["N", 0.0, 0.8333, 0.3707], ["N", 1.0, 0.3333, 0.3707], ["H", 0.3333, 1.0, 0.3485], ["H", 0.1667, 0.1667, 0.3485], ["H", 0.3333, 0.5, 0.3485], ["H", 0.5, 0.8333, 0.3485], ["H", 0.6667, 0.6667, 0.3485], ["H", 0.6667, 0.1667, 0.3485], ["H", 0.8333, 0.5, 0.3485], ["H", 0.0, 0.8333, 0.3485], ["H", 1.0, 0.3333, 0.3485], ["Ga", 0.0002, 0.5078, 0.9988], ["Ga", 0.169, 0.8386, 0.9992], ["Ga", 0.9987, 0.0041, 0.0002], ["Ga", 0.1687, 0.3371, 0.002], ["Ga", 0.3361, 0.6716, 0.0003], ["Ga", 0.3309, 0.1701, 0.0011], ["Ga", 0.5021, 0.5054, 0.002], ["Ga", 0.6686, 0.8393, 0.001], ["Ga", 0.5008, 0.0043, 0.0007], ["Ga", 0.6679, 0.3402, 0.9984], ["Ga", 0.8388, 0.6745, 0.9994], ["Ga", 0.8363, 0.172, 0.0009], ["N", 0.1682, 0.6708, 0.0131], ["N", 0.3334, 0.0038, 0.0139], ["N", 0.1672, 0.1707, 0.0152], ["N", 0.3351, 0.5057, 0.0146], ["N", 0.4993, 0.8374, 0.0143], ["N", 0.5001, 0.3364, 0.0139], ["N", 0.6702, 0.6724, 0.0141], ["N", 0.8345, 0.0059, 0.015], ["N", 0.6675, 0.1721, 0.0134], ["N", 0.8337, 0.5039, 0.0139], ["N", 0.0045, 0.8396, 0.0138], ["N", 0.0026, 0.3412, 0.0132], ["Ga", 0.1666, 0.667, 0.0561], ["Ga", 0.3329, 0.0, 0.0565], ["Ga", 0.1666, 0.1666, 0.0571], ["Ga", 0.3337, 0.501, 0.057], ["Ga", 0.5, 0.8338, 0.0567], ["Ga", 0.5005, 0.3334, 0.0566], ["Ga", 0.668, 0.6678, 0.0566], ["Ga", 0.8339, 0.0009, 0.0569], ["Ga", 0.6668, 0.1676, 0.0562], ["Ga", 0.8333, 0.5004, 0.0562], ["Ga", 0.0008, 0.8341, 0.0563], ["Ga", 0.0002, 0.3347, 0.0564], ["N", 0.0, 0.5, 0.0705], ["N", 0.1667, 0.8333, 0.0705], ["N", 0.0, 0.0, 0.0705], ["N", 0.1667, 0.3333, 0.0705], ["N", 0.3333, 0.6667, 0.0705], ["N", 0.3333, 0.1667, 0.0705], ["N", 0.5, 0.5, 0.0705], ["N", 0.6667, 0.8333, 0.0705], ["N", 0.5, 0.0, 0.0705], ["N", 0.6667, 0.3333, 0.0705], ["N", 0.8333, 0.6667, 0.0705], ["N", 0.8333, 0.1667, 0.0705], ["Ga", 0.0, 0.5, 0.1131], ["Ga", 0.1667, 0.8333, 0.1131], ["Ga", 0.0, 0.0, 0.1131], ["Ga", 0.1667, 0.3333, 0.1131], ["Ga", 0.3333, 0.6667, 0.1131], ["Ga", 0.3333, 0.1667, 0.1131], ["Ga", 0.5, 0.5, 0.1131], ["Ga", 0.6667, 0.8333, 0.1131], ["Ga", 0.5, 0.0, 0.1131], ["Ga", 0.6667, 0.3333, 0.1131], ["Ga", 0.8333, 0.6667, 0.1131], ["Ga", 0.8333, 0.1667, 0.1131], ["N", 0.1667, 0.6667, 0.127], ["N", 0.3333, 1.0, 0.127], ["N", 0.1667, 0.1667, 0.127], ["N", 0.3333, 0.5, 0.127], ["N", 0.5, 0.8333, 0.127], ["N", 0.5, 0.3333, 0.127], ["N", 0.6667, 0.6667, 0.127], ["N", 0.8333, 1.0, 0.127], ["N", 0.6667, 0.1667, 0.127], ["N", 0.8333, 0.5, 0.127], ["N", 0.0, 0.8333, 0.127], ["N", 1.0, 0.3333, 0.127], ["Ga", 0.1667, 0.6667, 0.1696], ["Ga", 0.3333, 1.0, 0.1696], ["Ga", 0.1667, 0.1667, 0.1696], ["Ga", 0.3333, 0.5, 0.1696], ["Ga", 0.5, 0.8333, 0.1696], ["Ga", 0.5, 0.3333, 0.1696], ["Ga", 0.6667, 0.6667, 0.1696], ["Ga", 0.8333, 1.0, 0.1696], ["Ga", 0.6667, 0.1667, 0.1696], ["Ga", 0.8333, 0.5, 0.1696], ["Ga", 0.0, 0.8333, 0.1696], ["Ga", 1.0, 0.3333, 0.1696], ["N", 0.0, 0.5, 0.1836], ["N", 0.1667, 0.8333, 0.1836], ["N", 0.0, 0.0, 0.1836], ["N", 0.1667, 0.3333, 0.1836], ["N", 0.3333, 0.6667, 0.1836], ["N", 0.3333, 0.1667, 0.1836], ["N", 0.5, 0.5, 0.1836], ["N", 0.6667, 0.8333, 0.1836], ["N", 0.5, 0.0, 0.1836], ["N", 0.6667, 0.3333, 0.1836], ["N", 0.8333, 0.6667, 0.1836], ["N", 0.8333, 0.1667, 0.1836], ["Ga", 0.0, 0.5, 0.2262], ["Ga", 0.1667, 0.8333, 0.2262], ["Ga", 0.0, 0.0, 0.2262], ["Ga", 0.1667, 0.3333, 0.2262], ["Ga", 0.3333, 0.6667, 0.2262], ["Ga", 0.3333, 0.1667, 0.2262], ["Ga", 0.5, 0.5, 0.2262], ["Ga", 0.6667, 0.8333, 0.2262], ["Ga", 0.5, 0.0, 0.2262], ["Ga", 0.6667, 0.3333, 0.2262], ["Ga", 0.8333, 0.6667, 0.2262], ["Ga", 0.8333, 0.1667, 0.2262], ["N", 0.1667, 0.6667, 0.2401], ["N", 0.3333, 1.0, 0.2401], ["N", 0.1667, 0.1667, 0.2401], ["N", 0.3333, 0.5, 0.2401], ["N", 0.5, 0.8333, 0.2401], ["N", 0.5, 0.3333, 0.2401], ["N", 0.6667, 0.6667, 0.2401], ["N", 0.8333, 1.0, 0.2401], ["N", 0.6667, 0.1667, 0.2401], ["N", 0.8333, 0.5, 0.2401], ["N", 0.0, 0.8333, 0.2401], ["N", 1.0, 0.3333, 0.2401], ["H", 0.3333, 1.0, 0.2623], ["H", 0.1667, 0.1667, 0.2623], ["H", 0.3333, 0.5, 0.2623], ["H", 0.5, 0.8333, 0.2623], ["H", 0.6667, 0.6667, 0.2623], ["H", 0.6667, 0.1667, 0.2623], ["H", 0.8333, 0.5, 0.2623], ["H", 0.0, 0.8333, 0.2623], ["H", 1.0, 0.3333, 0.2623], ["N", 0.1344, 0.7745, 0.6536], ["Hf", 0.0217, 0.1641, 0.6772], ["N", 0.6659, 0.1707, 0.9145], ["O", 0.7079, 0.1525, 0.7975], ["O", 0.2033, 0.0819, 0.866], ["O", 0.6019, 0.6381, 0.8089], ["N", 0.012, 0.8239, 0.8907], ["O", 0.3901, 0.7412, 0.6988], ["O", 0.6682, 0.165, 0.6952], ["O", 0.4796, 0.9897, 0.6493], ["O", 0.5465, 0.745, 0.753], ["O", 0.7363, 0.6201, 0.6973], ["O", 0.6344, 0.3745, 0.7983], ["Hf", 0.8414, 0.3479, 0.9341], ["O", 0.238, 0.8512, 0.8478], ["Hf", 0.7934, 0.6696, 0.877], ["O", 0.4713, 0.8615, 0.8067], ["Hf", 0.53, 0.3055, 0.7505], ["Hf", 0.3041, 0.2836, 0.882], ["O", 0.1788, 0.1941, 0.7074], ["O", 0.6783, 0.6864, 0.9106], ["Hf", 0.3479, 0.8315, 0.9335], ["O", 0.1871, 0.6799, 0.9111], ["O", 0.357, 0.9724, 0.7008], ["Hf", 0.3348, 0.3093, 0.6759], ["Hf", 0.9102, 0.9496, 0.8017], ["Hf", 0.4996, 0.1476, 0.6783], ["O", 0.8384, 0.1945, 0.9599], ["O", 0.8417, 0.634, 0.6503], ["N", 0.8508, 0.6789, 0.9586], ["O", 0.9899, 0.0971, 0.8352], ["Al", 0.6389, 0.0012, 0.8162], ["Al", 0.066, 0.2826, 0.8283], ["O", 0.4425, 0.3496, 0.845], ["O", 0.6434, 0.5264, 0.7559], ["Al", 0.9884, 0.6092, 0.6645], ["O", 0.9465, 0.8061, 0.8196], ["N", 0.9683, 0.3722, 0.8991], ["Hf", 0.6847, 0.6931, 0.7339], ["O", 0.4273, 0.0993, 0.7576], ["Al", 0.2085, 0.9304, 0.8787], ["N", 0.3874, 0.6815, 0.8587], ["Hf", 0.8438, 0.3016, 0.678], ["O", 0.6704, 0.8728, 0.9625], ["Al", 0.0415, 0.44, 0.7228], ["O", 0.1199, 0.8847, 0.7405], ["O", 0.3419, 0.6606, 0.9588], ["Hf", 0.8631, 0.3882, 0.864], ["Hf", 0.5959, 0.7852, 0.8777], ["O", 0.9869, 0.5177, 0.9575], ["Hf", 0.4921, 0.6592, 0.6701], ["O", 0.2008, 0.3431, 0.9616], ["Hf", 0.8058, 0.3433, 0.7838], ["Hf", 0.4837, 0.1824, 0.9365], ["O", 0.7981, 0.8453, 0.861], ["Hf", 0.3049, 0.9148, 0.7422], ["O", 0.7156, 0.3215, 0.7471], ["O", 0.5754, 0.6016, 0.8642], ["O", 0.8406, 0.0102, 0.9041], ["N", 0.6564, 0.3487, 0.9568], ["Al", 0.6438, 0.4725, 0.6738], ["O", 0.82, 0.5291, 0.909], ["O", 0.8759, 0.889, 0.7114], ["O", 0.0272, 0.0638, 0.7657], ["Hf", 0.0061, 0.6937, 0.9325], ["Al", 0.3391, 0.5034, 0.9469], ["O", 0.6256, 0.9714, 0.8547], ["Al", 0.981, 0.9121, 0.7433], ["O", 0.4906, 0.5901, 0.7104], ["O", 0.7153, 0.9076, 0.8014], ["O", 0.9612, 0.4598, 0.6458], ["O", 0.1269, 0.3332, 0.7915], ["O", 0.9862, 0.4323, 0.7595], ["Hf", 0.6722, 0.5426, 0.9391], ["N", 0.6785, 0.8077, 0.6544], ["O", 0.2928, 0.7305, 0.7529], ["Hf", 0.1815, 0.5392, 0.7781], ["O", 0.4799, 0.0055, 0.9599], ["Hf", 0.4133, 0.5249, 0.8361], ["N", 0.3554, 0.1711, 0.653], ["O", 0.519, 0.3266, 0.7022], ["N", 0.2111, 0.3802, 0.8549], ["O", 0.6704, 0.3419, 0.6547], ["Hf", 0.5513, 0.0674, 0.8813], ["Al", 0.1575, 0.1726, 0.9472], ["Hf", 0.9864, 0.0047, 0.8792], ["O", 0.4968, 0.5172, 0.9608], ["O", 0.9876, 0.9846, 0.652], ["N", 0.8364, 0.7878, 0.7668], ["O", 0.9148, 0.5633, 0.7954], ["Al", 0.332, 0.7709, 0.8322], ["O", 0.0086, 0.0388, 0.9618], ["Al", 0.384, 0.6512, 0.7313], ["O", 0.1787, 0.8223, 0.9578], ["Hf", 0.7568, 0.6107, 0.7939], ["O", 0.9732, 0.522, 0.6985], ["N", 0.5034, 0.4886, 0.6542], ["Hf", 0.1728, 0.2719, 0.7491], ["Hf", 0.7237, 0.0177, 0.9345], ["O", 0.3124, 0.1633, 0.9597], ["O", 0.1843, 0.6766, 0.8083], ["O", 0.0519, 0.5687, 0.8598], ["Hf", 0.1778, 0.5142, 0.8857], ["O", 0.1348, 0.1662, 0.9092], ["N", 0.1764, 0.3102, 0.6535], ["Hf", 0.3225, 0.8239, 0.669], ["O", 0.3484, 0.6764, 0.646], ["O", 0.3531, 0.312, 0.7594], ["Al", 0.6068, 0.3678, 0.8371], ["O", 0.9295, 0.3257, 0.8304], ["Hf", 0.8441, 0.8054, 0.671], ["Al", 0.5405, 0.7483, 0.7914], ["O", 0.3671, 0.5904, 0.7979], ["N", 0.9673, 0.2698, 0.7055], ["O", 0.6361, 0.243, 0.8557], ["N", 0.2203, 0.4769, 0.7366], ["N", 0.7863, 0.5288, 0.8463], ["O", 0.4637, 0.3113, 0.9083], ["N", 0.3638, 0.9942, 0.9035], ["Hf", 0.0295, 0.6838, 0.8297], ["O", 0.3095, 0.4703, 0.9096], ["O", 0.5363, 0.878, 0.9101], ["O", 0.8633, 0.1683, 0.6509]]}, "structure_after_r2scan": {"lattice_angstrom": [[9.567, 5.524, 0.0], [-9.567, 5.524, 0.0], [0.0, 0.0, 45.934]], "sites_fractional": [["Ga", 0.999, 0.4896, 0.6071], ["Ga", 0.1607, 0.8226, 0.6128], ["Ga", 0.0025, 0.9981, 0.6105], ["Ga", 0.1685, 0.3279, 0.613], ["Ga", 0.3334, 0.662, 0.6062], ["Ga", 0.3328, 0.16, 0.613], ["Ga", 0.5, 0.4922, 0.6122], ["Ga", 0.6695, 0.8296, 0.6125], ["Ga", 0.4993, 0.9969, 0.6089], ["Ga", 0.6679, 0.3341, 0.6121], ["Ga", 0.8346, 0.6591, 0.6084], ["Ga", 0.838, 0.1633, 0.6109], ["N", 0.1647, 0.6606, 0.5955], ["N", 0.3282, 0.9913, 0.5972], ["N", 0.1685, 0.1619, 0.5971], ["N", 0.3347, 0.4935, 0.5968], ["N", 0.5058, 0.833, 0.5962], ["N", 0.501, 0.3279, 0.5973], ["N", 0.6668, 0.6612, 0.5972], ["N", 0.8334, 0.9953, 0.5972], ["N", 0.6698, 0.167, 0.5985], ["N", 0.8313, 0.4933, 0.5953], ["N", 0.0, 0.8299, 0.597], ["N", 0.0036, 0.3254, 0.5959], ["Ga", 0.1663, 0.667, 0.5536], ["Ga", 0.3316, 0.9991, 0.5548], ["Ga", 0.1674, 0.1665, 0.5549], ["Ga", 0.3332, 0.4975, 0.5544], ["Ga", 0.502, 0.8341, 0.5539], ["Ga", 0.5, 0.3326, 0.5549], ["Ga", 0.6659, 0.6658, 0.5547], ["Ga", 0.8331, 0.9991, 0.5546], ["Ga", 0.6677, 0.1678, 0.5549], ["Ga", 0.8321, 0.4987, 0.5534], ["Ga", 0.0008, 0.8336, 0.5544], ["Ga", 0.0013, 0.3317, 0.554], ["N", 0.0, 0.5, 0.5403], ["N", 0.1667, 0.8333, 0.5403], ["N", 0.0, 0.0, 0.5403], ["N", 0.1667, 0.3333, 0.5403], ["N", 0.3333, 0.6667, 0.5403], ["N", 0.3333, 0.1667, 0.5403], ["N", 0.5, 0.5, 0.5403], ["N", 0.6667, 0.8333, 0.5403], ["N", 0.5, 0.0, 0.5403], ["N", 0.6667, 0.3333, 0.5403], ["N", 0.8333, 0.6667, 0.5403], ["N", 0.8333, 0.1667, 0.5403], ["Ga", 0.0, 0.5, 0.4977], ["Ga", 0.1667, 0.8333, 0.4977], ["Ga", 0.0, 0.0, 0.4977], ["Ga", 0.1667, 0.3333, 0.4977], ["Ga", 0.3333, 0.6667, 0.4977], ["Ga", 0.3333, 0.1667, 0.4977], ["Ga", 0.5, 0.5, 0.4977], ["Ga", 0.6667, 0.8333, 0.4977], ["Ga", 0.5, 0.0, 0.4977], ["Ga", 0.6667, 0.3333, 0.4977], ["Ga", 0.8333, 0.6667, 0.4977], ["Ga", 0.8333, 0.1667, 0.4977], ["N", 0.1667, 0.6667, 0.4838], ["N", 0.3333, 1.0, 0.4838], ["N", 0.1667, 0.1667, 0.4838], ["N", 0.3333, 0.5, 0.4838], ["N", 0.5, 0.8333, 0.4838], ["N", 0.5, 0.3333, 0.4838], ["N", 0.6667, 0.6667, 0.4838], ["N", 0.8333, 1.0, 0.4838], ["N", 0.6667, 0.1667, 0.4838], ["N", 0.8333, 0.5, 0.4838], ["N", 0.0, 0.8333, 0.4838], ["N", 1.0, 0.3333, 0.4838], ["Ga", 0.1667, 0.6667, 0.4412], ["Ga", 0.3333, 1.0, 0.4412], ["Ga", 0.1667, 0.1667, 0.4412], ["Ga", 0.3333, 0.5, 0.4412], ["Ga", 0.5, 0.8333, 0.4412], ["Ga", 0.5, 0.3333, 0.4412], ["Ga", 0.6667, 0.6667, 0.4412], ["Ga", 0.8333, 1.0, 0.4412], ["Ga", 0.6667, 0.1667, 0.4412], ["Ga", 0.8333, 0.5, 0.4412], ["Ga", 0.0, 0.8333, 0.4412], ["Ga", 1.0, 0.3333, 0.4412], ["N", 0.0, 0.5, 0.4273], ["N", 0.1667, 0.8333, 0.4273], ["N", 0.0, 0.0, 0.4273], ["N", 0.1667, 0.3333, 0.4273], ["N", 0.3333, 0.6667, 0.4273], ["N", 0.3333, 0.1667, 0.4273], ["N", 0.5, 0.5, 0.4273], ["N", 0.6667, 0.8333, 0.4273], ["N", 0.5, 0.0, 0.4273], ["N", 0.6667, 0.3333, 0.4273], ["N", 0.8333, 0.6667, 0.4273], ["N", 0.8333, 0.1667, 0.4273], ["Ga", 0.0, 0.5, 0.3847], ["Ga", 0.1667, 0.8333, 0.3847], ["Ga", 0.0, 0.0, 0.3847], ["Ga", 0.1667, 0.3333, 0.3847], ["Ga", 0.3333, 0.6667, 0.3847], ["Ga", 0.3333, 0.1667, 0.3847], ["Ga", 0.5, 0.5, 0.3847], ["Ga", 0.6667, 0.8333, 0.3847], ["Ga", 0.5, 0.0, 0.3847], ["Ga", 0.6667, 0.3333, 0.3847], ["Ga", 0.8333, 0.6667, 0.3847], ["Ga", 0.8333, 0.1667, 0.3847], ["N", 0.1667, 0.6667, 0.3707], ["N", 0.3333, 1.0, 0.3707], ["N", 0.1667, 0.1667, 0.3707], ["N", 0.3333, 0.5, 0.3707], ["N", 0.5, 0.8333, 0.3707], ["N", 0.5, 0.3333, 0.3707], ["N", 0.6667, 0.6667, 0.3707], ["N", 0.8333, 1.0, 0.3707], ["N", 0.6667, 0.1667, 0.3707], ["N", 0.8333, 0.5, 0.3707], ["N", 0.0, 0.8333, 0.3707], ["N", 1.0, 0.3333, 0.3707], ["H", 0.3333, 1.0, 0.3485], ["H", 0.1667, 0.1667, 0.3485], ["H", 0.3333, 0.5, 0.3485], ["H", 0.5, 0.8333, 0.3485], ["H", 0.6667, 0.6667, 0.3485], ["H", 0.6667, 0.1667, 0.3485], ["H", 0.8333, 0.5, 0.3485], ["H", 0.0, 0.8333, 0.3485], ["H", 1.0, 0.3333, 0.3485], ["Ga", 0.9981, 0.5077, 0.9986], ["Ga", 0.1667, 0.8385, 0.9992], ["Ga", 0.9971, 0.0043, 0.0002], ["Ga", 0.167, 0.3371, 0.0021], ["Ga", 0.3339, 0.6719, 0.0003], ["Ga", 0.3288, 0.1696, 0.001], ["Ga", 0.4997, 0.5051, 0.002], ["Ga", 0.6666, 0.8392, 0.001], ["Ga", 0.4991, 0.0044, 0.0005], ["Ga", 0.666, 0.3401, 0.9983], ["Ga", 0.8365, 0.6738, 0.9991], ["Ga", 0.8344, 0.1718, 0.0007], ["N", 0.1661, 0.6708, 0.0131], ["N", 0.3316, 0.0038, 0.0138], ["N", 0.1659, 0.1711, 0.0154], ["N", 0.3334, 0.506, 0.0147], ["N", 0.4973, 0.8375, 0.0144], ["N", 0.4979, 0.3362, 0.0139], ["N", 0.6681, 0.6721, 0.0141], ["N", 0.8329, 0.0061, 0.015], ["N", 0.6661, 0.172, 0.0134], ["N", 0.8323, 0.5038, 0.014], ["N", 0.0025, 0.8394, 0.0138], ["N", 0.0009, 0.3411, 0.0132], ["Ga", 0.1662, 0.667, 0.056], ["Ga", 0.3327, 0.0, 0.0564], ["Ga", 0.1665, 0.1667, 0.0571], ["Ga", 0.3335, 0.501, 0.057], ["Ga", 0.4996, 0.8339, 0.0566], ["Ga", 0.5002, 0.3334, 0.0564], ["Ga", 0.6678, 0.6678, 0.0565], ["Ga", 0.8336, 0.001, 0.0568], ["Ga", 0.6665, 0.1676, 0.0561], ["Ga", 0.833, 0.5003, 0.056], ["Ga", 0.0004, 0.834, 0.0562], ["Ga", 0.9998, 0.3347, 0.0562], ["N", 0.0, 0.5, 0.0705], ["N", 0.1667, 0.8333, 0.0705], ["N", 0.0, 0.0, 0.0705], ["N", 0.1667, 0.3333, 0.0705], ["N", 0.3333, 0.6667, 0.0705], ["N", 0.3333, 0.1667, 0.0705], ["N", 0.5, 0.5, 0.0705], ["N", 0.6667, 0.8333, 0.0705], ["N", 0.5, 0.0, 0.0705], ["N", 0.6667, 0.3333, 0.0705], ["N", 0.8333, 0.6667, 0.0705], ["N", 0.8333, 0.1667, 0.0705], ["Ga", 0.0, 0.5, 0.1131], ["Ga", 0.1667, 0.8333, 0.1131], ["Ga", 0.0, 0.0, 0.1131], ["Ga", 0.1667, 0.3333, 0.1131], ["Ga", 0.3333, 0.6667, 0.1131], ["Ga", 0.3333, 0.1667, 0.1131], ["Ga", 0.5, 0.5, 0.1131], ["Ga", 0.6667, 0.8333, 0.1131], ["Ga", 0.5, 0.0, 0.1131], ["Ga", 0.6667, 0.3333, 0.1131], ["Ga", 0.8333, 0.6667, 0.1131], ["Ga", 0.8333, 0.1667, 0.1131], ["N", 0.1667, 0.6667, 0.127], ["N", 0.3333, 1.0, 0.127], ["N", 0.1667, 0.1667, 0.127], ["N", 0.3333, 0.5, 0.127], ["N", 0.5, 0.8333, 0.127], ["N", 0.5, 0.3333, 0.127], ["N", 0.6667, 0.6667, 0.127], ["N", 0.8333, 1.0, 0.127], ["N", 0.6667, 0.1667, 0.127], ["N", 0.8333, 0.5, 0.127], ["N", 0.0, 0.8333, 0.127], ["N", 1.0, 0.3333, 0.127], ["Ga", 0.1667, 0.6667, 0.1696], ["Ga", 0.3333, 1.0, 0.1696], ["Ga", 0.1667, 0.1667, 0.1696], ["Ga", 0.3333, 0.5, 0.1696], ["Ga", 0.5, 0.8333, 0.1696], ["Ga", 0.5, 0.3333, 0.1696], ["Ga", 0.6667, 0.6667, 0.1696], ["Ga", 0.8333, 1.0, 0.1696], ["Ga", 0.6667, 0.1667, 0.1696], ["Ga", 0.8333, 0.5, 0.1696], ["Ga", 0.0, 0.8333, 0.1696], ["Ga", 1.0, 0.3333, 0.1696], ["N", 0.0, 0.5, 0.1836], ["N", 0.1667, 0.8333, 0.1836], ["N", 0.0, 0.0, 0.1836], ["N", 0.1667, 0.3333, 0.1836], ["N", 0.3333, 0.6667, 0.1836], ["N", 0.3333, 0.1667, 0.1836], ["N", 0.5, 0.5, 0.1836], ["N", 0.6667, 0.8333, 0.1836], ["N", 0.5, 0.0, 0.1836], ["N", 0.6667, 0.3333, 0.1836], ["N", 0.8333, 0.6667, 0.1836], ["N", 0.8333, 0.1667, 0.1836], ["Ga", 0.0, 0.5, 0.2262], ["Ga", 0.1667, 0.8333, 0.2262], ["Ga", 0.0, 0.0, 0.2262], ["Ga", 0.1667, 0.3333, 0.2262], ["Ga", 0.3333, 0.6667, 0.2262], ["Ga", 0.3333, 0.1667, 0.2262], ["Ga", 0.5, 0.5, 0.2262], ["Ga", 0.6667, 0.8333, 0.2262], ["Ga", 0.5, 0.0, 0.2262], ["Ga", 0.6667, 0.3333, 0.2262], ["Ga", 0.8333, 0.6667, 0.2262], ["Ga", 0.8333, 0.1667, 0.2262], ["N", 0.1667, 0.6667, 0.2401], ["N", 0.3333, 1.0, 0.2401], ["N", 0.1667, 0.1667, 0.2401], ["N", 0.3333, 0.5, 0.2401], ["N", 0.5, 0.8333, 0.2401], ["N", 0.5, 0.3333, 0.2401], ["N", 0.6667, 0.6667, 0.2401], ["N", 0.8333, 1.0, 0.2401], ["N", 0.6667, 0.1667, 0.2401], ["N", 0.8333, 0.5, 0.2401], ["N", 0.0, 0.8333, 0.2401], ["N", 1.0, 0.3333, 0.2401], ["H", 0.3333, 1.0, 0.2623], ["H", 0.1667, 0.1667, 0.2623], ["H", 0.3333, 0.5, 0.2623], ["H", 0.5, 0.8333, 0.2623], ["H", 0.6667, 0.6667, 0.2623], ["H", 0.6667, 0.1667, 0.2623], ["H", 0.8333, 0.5, 0.2623], ["H", 0.0, 0.8333, 0.2623], ["H", 1.0, 0.3333, 0.2623], ["N", 0.1401, 0.7759, 0.6536], ["Hf", 0.0175, 0.1627, 0.678], ["N", 0.6614, 0.1738, 0.9138], ["O", 0.7067, 0.1551, 0.7976], ["O", 0.1983, 0.0839, 0.8663], ["O", 0.5985, 0.6412, 0.8091], ["N", 0.0081, 0.8261, 0.8913], ["O", 0.3897, 0.7411, 0.6991], ["O", 0.6681, 0.1652, 0.6948], ["O", 0.4806, 0.9944, 0.6495], ["O", 0.5446, 0.7452, 0.7533], ["O", 0.7342, 0.6206, 0.6969], ["O", 0.6265, 0.3722, 0.7979], ["Hf", 0.8367, 0.349, 0.9342], ["O", 0.2322, 0.8531, 0.8478], ["Hf", 0.7866, 0.6691, 0.8768], ["O", 0.4692, 0.8656, 0.8069], ["Hf", 0.5273, 0.3068, 0.7532], ["Hf", 0.2989, 0.2858, 0.8817], ["O", 0.1758, 0.1965, 0.7078], ["O", 0.6718, 0.6858, 0.9106], ["Hf", 0.3431, 0.8336, 0.9334], ["O", 0.1814, 0.6837, 0.9111], ["O", 0.3586, 0.9732, 0.7018], ["Hf", 0.3303, 0.3083, 0.6762], ["Hf", 0.9067, 0.951, 0.8018], ["Hf", 0.4988, 0.1488, 0.6795], ["O", 0.8328, 0.1952, 0.9599], ["O", 0.8523, 0.6452, 0.6497], ["N", 0.8462, 0.6784, 0.9585], ["O", 0.9859, 0.0982, 0.8354], ["Al", 0.6377, 0.0043, 0.8164], ["Al", 0.0622, 0.2838, 0.8285], ["O", 0.4374, 0.3517, 0.8451], ["O", 0.6418, 0.529, 0.756], ["Al", 0.991, 0.6122, 0.6648], ["O", 0.9377, 0.8037, 0.8197], ["N", 0.9641, 0.3759, 0.8991], ["Hf", 0.6832, 0.694, 0.7341], ["O", 0.4244, 0.0998, 0.7596], ["Al", 0.2037, 0.9326, 0.8789], ["N", 0.385, 0.6867, 0.8586], ["Hf", 0.8438, 0.3049, 0.6782], ["O", 0.6678, 0.8735, 0.9628], ["Al", 0.0411, 0.4421, 0.723], ["O", 0.1195, 0.8879, 0.7415], ["O", 0.3379, 0.6617, 0.959], ["Hf", 0.8557, 0.388, 0.864], ["Hf", 0.5929, 0.7881, 0.8779], ["O", 0.9834, 0.5175, 0.9577], ["Hf", 0.4922, 0.6604, 0.6706], ["O", 0.1997, 0.3447, 0.9618], ["Hf", 0.8036, 0.3447, 0.7834], ["Hf", 0.4797, 0.1852, 0.9359], ["O", 0.7956, 0.848, 0.8616], ["Hf", 0.3045, 0.9179, 0.7433], ["O", 0.7107, 0.3209, 0.747], ["O", 0.5727, 0.6052, 0.864], ["O", 0.8336, 0.0093, 0.9048], ["N", 0.6528, 0.3499, 0.9568], ["Al", 0.6341, 0.4675, 0.6758], ["O", 0.8157, 0.5321, 0.909], ["O", 0.8788, 0.8924, 0.7112], ["O", 0.0235, 0.0655, 0.766], ["Hf", 0.0029, 0.6965, 0.932], ["Al", 0.3361, 0.5058, 0.9468], ["O", 0.6258, 0.9744, 0.8549], ["Al", 0.9789, 0.9143, 0.7436], ["O", 0.4887, 0.5896, 0.7108], ["O", 0.7127, 0.9101, 0.8015], ["O", 0.9619, 0.4626, 0.6459], ["O", 0.1249, 0.3359, 0.7919], ["O", 0.9841, 0.4323, 0.7596], ["Hf", 0.6675, 0.5432, 0.9388], ["N", 0.6778, 0.807, 0.6543], ["O", 0.2922, 0.7333, 0.753], ["Hf", 0.1794, 0.5428, 0.7783], ["O", 0.479, 0.0057, 0.9599], ["Hf", 0.4095, 0.5293, 0.8363], ["N", 0.3542, 0.1719, 0.6534], ["O", 0.5145, 0.3258, 0.7029], ["N", 0.2062, 0.3827, 0.8552], ["O", 0.6708, 0.3472, 0.6552], ["Hf", 0.5457, 0.0668, 0.881], ["Al", 0.1551, 0.1742, 0.9472], ["Hf", 0.9808, 0.006, 0.8797], ["O", 0.4932, 0.5182, 0.961], ["O", 0.9857, 0.9855, 0.6517], ["N", 0.8336, 0.7899, 0.767], ["O", 0.9099, 0.5633, 0.7954], ["Al", 0.3285, 0.7755, 0.832], ["O", 0.0072, 0.0408, 0.9621], ["Al", 0.3832, 0.6524, 0.7316], ["O", 0.1738, 0.8231, 0.9581], ["Hf", 0.7531, 0.6129, 0.7944], ["O", 0.9739, 0.5245, 0.6987], ["N", 0.4998, 0.4881, 0.6544], ["Hf", 0.1693, 0.2731, 0.75], ["Hf", 0.7159, 0.0174, 0.9348], ["O", 0.309, 0.1633, 0.9598], ["O", 0.1817, 0.6813, 0.808], ["O", 0.045, 0.5689, 0.8596], ["Hf", 0.1705, 0.5151, 0.8858], ["O", 0.1309, 0.1693, 0.9095], ["N", 0.1725, 0.3089, 0.6538], ["Hf", 0.3268, 0.8279, 0.6695], ["O", 0.3524, 0.6808, 0.646], ["O", 0.3492, 0.3128, 0.7602], ["Al", 0.5998, 0.367, 0.8369], ["O", 0.9253, 0.3264, 0.831], ["Hf", 0.8443, 0.8065, 0.671], ["Al", 0.5383, 0.7518, 0.7916], ["O", 0.3639, 0.5942, 0.7982], ["N", 0.9648, 0.2711, 0.7058], ["O", 0.6272, 0.2405, 0.8551], ["N", 0.2189, 0.4792, 0.7369], ["N", 0.7775, 0.5276, 0.8459], ["O", 0.4597, 0.3157, 0.9088], ["N", 0.3588, 0.9969, 0.9039], ["Hf", 0.026, 0.6853, 0.8294], ["O", 0.3055, 0.4753, 0.9097], ["O", 0.5301, 0.8795, 0.9101], ["O", 0.8623, 0.1704, 0.6512]]}, "definitions": "The barrier for holes is the channel's valence edge less the insulator's, and that for electrons is the insulator's conduction edge less the channel's. By our own rule, the glass's valence edge passes over one filled level for every 20 anions, which in oxides usually puts it 0.2 to 0.7 eV under the highest, and with nitrogen can put it further. Its conduction edge passes over up to as many empty levels that are spread over fewer than ten atoms.", "run_times": ["r²SCAN and HSE06 on the channel's crystal (4 atoms): 11 s on 16 vCPUs (Intel Xeon).", "melt, quench and vibrations of the glass with PET-MAD, 6 runs (107 atoms): 1,385 to 3,462 s each on 4 vCPUs (AMD EPYC, Intel Xeon).", "r²SCAN relaxation of the glass in the DFT code, 6 runs (107 atoms): 176 to 462 s each on 16 vCPUs (AMD EPYC, Intel Xeon).", "levels of the glass in the DFT code, once with HSE06 and twice with dielectric-dependent PBE0, 6 runs (107 atoms): 370 to 725 s each on 16 vCPUs (AMD EPYC, Intel Xeon).", "melt and quench of the insulator on the channel with PET-MAD, 10 runs (291 atoms): 1,362 to 1,567 s each on 16 vCPUs (AMD EPYC).", "r²SCAN relaxation of the stack in the DFT code, 10 runs (381 atoms): 504 to 1,273 s each on 16 vCPUs (Intel Xeon)."]}